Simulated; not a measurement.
{"fragment": "AlH3(N(CH3)3)", "formula": "AlC3H12N", "covered_by": "acac*, 2 in the cell, or 1.2 a nm²", "abbreviations": {"acac": "acetylacetonate, C5H7O2"}, "face": "NiAl(110)", "about": "Part of a network of reactions for the thermal atomic layer deposition of NiAl on itself. The slab was cut from the crystal at rev-vdW-DF2's lattice (a = 2.881 Å), and is 6.2 Å thick, with its lowest 50% of atoms held and Al and Ni outermost. In rev-vdW-DF2 it had the lowest surface energy of 8 endings of 5 low-index faces that aren't polar, each in its smallest cell, at chemical potentials midway between those of the film's equilibria with its two neighbouring solids. In rev-vdW-DF2's tests of this slab with Cl, CO and an adatom, a finer k-mesh than the energies' moved an energy of adsorption by up to 0.02 eV (1.2%), a wider cell (where the site was the same) by 0.01 eV (1.1%), and more held layers by 0.04 eV (2.9%), where the percentages are of those energies' mean size.", "method": "Plane-wave PAW DFT in our DFT code. rev-vdW-DF2 made the structures and vibrations, from starts that learned potentials proposed, and r²SCAN+rVV10, optB88-vdW and RPBE are single points on those structures. optB88-vdW is close kin to rev-vdW-DF2, so their agreement shows little. RPBE has no dispersion, so it binds large fragments too weakly, to the slab and to each other. A star marks what is adsorbed. Energies are electronic, with no zero-point energy unless they say so. PET-MAD ran with D3 dispersion. The slab is Al56Ni56, with its lowest 56 atoms held, in a cell of 1.64 nm² by 25 Å, with a dipole correction. Its k-mesh is 2×2 shifted for structures and 3×3 for energies, which are extrapolated from a Gaussian smearing of 0.2 eV. Each energy had a search for lower electronic states. rev-vdW-DF2's also tested for a magnet, and the other methods have spin only where it found one. In a bond or a structure the slab's atoms are marked (s) and the layer's (l), and z is from the slab's highest atom under the layer alone. Atoms count as bonded within 1.22 times the sum of their covalent radii plus 0.1 Å, and hollows of different stacking aren't told apart. Wavenumbers are with the slab held still, so by the reduced mass the stretch of a bond to one of its atoms is too low, by up to about half where that atom is much the lighter. The layer is held still too, so the stretch of a heavy atom's bond to one of its light atoms can be several times too low. The layer's copies are spectators, and whatever the equation names is added to them. Every structure has that same count, which stay whole on the slab but are arranged anew, and its energy is taken against the layer alone, as its own search arranged it, which needn't be the lowest way. What is added can squeeze the spectators into the rest of a small cell, which can cost more than on a wide face at this coverage. Only a metal atom that is added, bare or in a complex, may bond to spectators, and not if one of its ligands is their like. Any other bond to one counts as another species, and so as another step. Whether such a layer would form, or last at a process's temperature, isn't tested here.", "the_layer_alone_in_rev-vdW-DF2": {"copies_by_their_bonds": {"O to 1 Al (×2)": 2}}, "known_errors": ["Against 9 binding energies of H, O and small molecules on Ru, Rh and Ir, derived from measurements, the mean absolute error was 0.33 eV (29% of the mean size) in rev-vdW-DF2, 0.49 (43%) in r²SCAN+rVV10, 0.33 (29%) in optB88-vdW and 0.29 (25%) in RPBE. In rev-vdW-DF2, all of them were too strong. RPBE's error is mostly that of NH₃ and two alkanes, which it binds too weakly or not at all. In rev-vdW-DF2, 7 differences between them of over 0.2 eV (0.61 on average) were 25% off, and 100% had the right sign. So rev-vdW-DF2 missed our pass mark (0.2 eV and 25%, with differences under 50% off and 85% right in sign). Trends between faces are barely tested. No measured case had a halogen, a precursor or a large ligand, or was on Mo or a compound.", "In all 26 whole reactions that were checked against tabulated enthalpies (of metal halides, carbonyls and RuO₄), all four methods put the way from the gaseous precursor to the film too far uphill, by a mean 1.6 to 1.9 eV a molecule (47% to 57% of the mean size). Their spread doesn't show this error, and how it's shared among the steps is unknown.", "That check is of clean faces. Among spectators only two values were checked, water's binding among O on Ru and CO's barrier to burning among O on Rh (with 0.44 of a layer, against the measured 0.5), and the mean absolute error was 0.18 eV (20% of the mean size) in rev-vdW-DF2, 0.33 (37%) in r²SCAN+rVV10, 0.18 (21%) in optB88-vdW and 0.27 (30%) in RPBE. These are too few for a pass.", "A lower arrangement may exist. A fragment that is no step's reactant has seldom had such a start.", "Of 161 random states and tops on covered faces, a search twice as long from another seed found one lower by over 0.1 eV for 29 (18%), by 1.12 eV at most, and only a higher one for 25. It found one for 1 of the 2 that had none.", "In 14 random cases with no spin in the narrower cells, VASP's r²SCAN+rVV10 gave the saddles' heights over their two ends within 0.008 eV of this program's on average (1.0% of their mean size), and 0.04 eV at worst."], "search": "The learned potential PET-MAD relaxed 56 starts, and then 32 changes to the lowest. The starts brought the free molecule down onto the layer or into a hole in it, or took its poses from the clean face, so a lower form may lie behind a barrier. Some were set aside, as it broke up (1 start). Another learned potential relaxed the lowest again. DFT relaxed 5 of the proposed structures.", "reaction": "AlH3(N(CH3)3)(g) → AlH3(N(CH3)3)*", "its_energy_eV": {"covered": {"rev-vdW-DF2": -1.9, "r²SCAN+rVV10": -2.2, "optB88-vdW": -1.85, "RPBE": -0.91, "range": "1.29 eV, 75% of their mean size (0.35 eV without RPBE)", "signs": "agree"}, "clean": {"rev-vdW-DF2": -1.94, "r²SCAN+rVV10": -2.34, "optB88-vdW": -1.83, "RPBE": -1.05}}, "rise_from_the_clean_face_eV": {"rev-vdW-DF2": 0.04, "r²SCAN+rVV10": 0.14, "optB88-vdW": -0.02, "RPBE": 0.14, "range": "0.16 eV, of values near zero (0.16 eV without RPBE)", "signs": "too near zero to tell"}, "entrance": "PET-MAD pressed the molecule through the layer onto the slab and lifted it off in several ways, and DFT relaxed only the highest point of the lowest one or two, with the height of its centre held and springs that keep its bonds from stretching far, which can raise it. A point whose layer then moved by over 0.8 Å is passed over, so the easiest way in may be lower. It lay 6.9 Å from the slab, and at -0.16 eV against the free molecule in rev-vdW-DF2. So no clear barrier over the gas was seen, but the potential may hide one further in. The layer moved by up to 0.5 Å in that relaxation, so a point further in may lie higher.", "in_rev-vdW-DF2": {"bonded": "Al to 2 Al and 2 Ni; H to 1 Ni (×2)", "bonded_on_the_clean_face": "Al to 2 Al and 2 Ni; H to 1 Ni (×2)", "bonds_to_the_slab_Å": {"Al1–Ni(s)": [2.42, 2.42], "Al1–Al(s)": [2.89, 3.08], "H15–Ni(s)": [1.56], "H16–Ni(s)": [1.56]}, "own_bonds_Å": {"Al1–N6": 2.12, "C2–N6": 1.49, "N6–C7": 1.49, "N6–C11": 1.49, "Al1–H15": 1.85, "Al1–H16": 1.85, "Al1–H17": 1.61}, "bader_charge_e": 0.37, "bader_charges_e": {"Al1": 2.09, "C2": 0.28, "N6": -1.11, "C7": 0.27, "C11": 0.28}, "work_function_eV": {"the_layer_alone": 3.7, "with_it": 3.15}, "wavenumbers_cm-1": "47 56 60 124 151 161 247 254 262 296 310 315 321 327 416 420 489 563 676 802 883 894 977 978 1029 1079 1081 1209 1217 1227 1383 1384 1421 1422 1426 1436 1448 1450 1461 1602 1611 1765 2905 2920 2925 2987 3005 3008 3019 3038 3043", "to_the_nearest_spectators_Å": ["H13–H(l) 2.51", "C7–O(l) 3.55"], "structure_Å": "Al1 0.00 0.00 1.80; C2 1.70 -0.35 4.12; H3 2.59 -0.16 3.50; H4 1.22 0.60 4.36; H5 2.01 -0.86 5.05; N6 0.75 -1.21 3.36; C7 1.44 -2.48 3.02; H8 1.75 -3.00 3.94; H9 0.76 -3.13 2.45; H10 2.32 -2.28 2.40; C11 -0.42 -1.52 4.22; H12 -0.09 -2.06 5.12; H13 -1.13 -2.14 3.65; H14 -0.92 -0.59 4.50; H15 -1.34 -1.21 1.38; H16 1.64 0.73 1.37; H17 -0.65 1.04 2.85; Al(s) -1.16 1.65 -0.27; Al(s) 1.28 -1.84 -0.32; Ni(s) 1.28 0.69 -0.14; Ni(s) -1.11 -0.95 -0.14; H(l) -1.68 -4.59 3.82; O(l) 3.58 -5.08 1.91"}, "notes": ["Some of the clean face's values are from a cell of another width."], "run_times": ["a search for a fragment's layers with the learned potential PET-MAD (224 atoms): 5,037 s on 16 vCPUs (AMD EPYC).", "anneals by molecular dynamics, and relaxations with a learned potential, and not DFT (140 atoms): 104 s on one shared H100.", "relaxations with a learned potential, and not DFT, 2 runs (140 to 157 atoms): 3 s each on one shared H100.", "rev-vdW-DF2 relaxation of a slab in our DFT code, 9 runs (140 to 157 atoms): 258 to 972 s each on 16 vCPUs (AMD EPYC, Intel Xeon).", "rev-vdW-DF2 single point on a slab in our DFT code, with a search for lower electronic states, 7 runs (140 to 157 atoms): 73 to 1,538 s each on 16 vCPUs (AMD EPYC, Intel Xeon).", "a search for a fragment's poses with the learned potential PET-MAD (129 atoms): 1,494 s on 16 vCPUs (Intel Xeon).", "a search for a fragment's poses among spectators with the learned potential PET-MAD (157 atoms): 2,701 s on 16 vCPUs (Intel Xeon).", "r²SCAN+rVV10 single point on a slab in our DFT code, with a search for lower electronic states, 4 runs (140 to 157 atoms): 429 to 755 s each on 16 vCPUs (AMD EPYC, Intel Xeon).", "optB88-vdW single point on a slab in our DFT code, with a search for lower electronic states, 4 runs (140 to 157 atoms): 74 to 200 s each on 16 vCPUs (AMD EPYC, Intel Xeon).", "RPBE single point on a slab in our DFT code, with a search for lower electronic states, 4 runs (140 to 157 atoms): 121 to 325 s each on 16 vCPUs (AMD EPYC, Intel Xeon).", "rev-vdW-DF2 force constants of an adsorbate by finite differences in our DFT code, 3 runs (157 atoms): 939 to 2,655 s each on 16 vCPUs (AMD EPYC, Intel Xeon).", "rev-vdW-DF2 relaxation with a molecule's height held in our DFT code, with the learned potential PET-MAD choosing the steps, 2 runs (157 atoms): 517 to 890 s each on 16 vCPUs (Intel Xeon)."]}